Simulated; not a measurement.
{"formula": "BaZrO3", "space_group": "Pm-3m", "property": "refractive index and optical absorption", "method": {"name": "r²SCAN by independent particles, moved to HSE06's gap, without excitons, local fields, phonons or spin–orbit coupling", "program": "dft", "known_error": "In our tests on 54 crystals with direct gaps over 1.2 eV, it missed the refractive index measured below the gap by 3% on average, while Abbe numbers were about a quarter too high, and absorption near the edge was often only half the measured."}, "notes": ["The remaining notes are on the crystal's structure and ground state.", "The gap in r²SCAN is typically 20 to 30% too narrow, by our tests."], "values": {"refractive_index_at_long_wavelengths": 2.03, "electronic_permittivity": 4.14, "refractive_index_at_589_nm": 2.08, "abbe_number": 36, "onset_of_direct_absorption_at_1_per_μm_eV": 5.0, "onset_above_band_gap_eV": 0.31, "onset_of_direct_absorption_at_10_per_μm_eV": 5.55, "direct_absorption_at_589_nm_per_μm": 0, "efficiency_of_an_ideal_solar_cell_0.5_μm_thick_by_direct_absorption_percent": 0.0}, "measured": ["The measured optical gap is 4.76 eV, assuming an indirect gap, at an unstated temperature, from a Tauc plot of transmission, on a single crystal, taken here to be of the form with space group Pm-3m (Xin et al., CrystEngComm, 2019).", "A measured optical gap includes the effect of vibrations, which usually narrow it, by as much as 1 eV in the widest gaps. The exciton's binding lowers it too, and only some calculations include that. It can lie above a calculated one where the gap is indirect or forbidden, or where it is read from a Tauc plot, which depends on the kind of transition that is assumed.", "Measured: electronic permittivity 4."], "structure": {"cell": {"a": 4.205}, "sites": [["Ba", "1a", 0, 0, 0], ["Zr", "1b", 0.5, 0.5, 0.5], ["O", "3c", 0, 0.5, 0.5]], "relaxed_in": "r²SCAN", "starting_structure": "a measured one from the Crystallography Open Database"}, "ground_state": {"method": "r²SCAN", "program": "dft", "energy_above_hull_meV_per_atom": 0, "magnetic_order": "none"}, "notes_on_the_results": {"notes": ["Every transition is moved up by 1.01 eV, which makes the least direct gap 4.97 eV, as in HSE06. The band gap in HSE06 is 4.69 eV, and without phonons nothing is absorbed between the two.", "The transition across r²SCAN's least direct gap, at Γ, is weak: its Kane energy 2|p|²/m is 0.78 eV, as a mean over polarisations. Several states lie at each end, and the Kane energy is summed over those at one end. The first transition at that point whose mean Kane energy is 1 eV or more lies 0.78 eV higher.", "Up to 12 eV, the mean ε₂, smoothed, has peaks of 8.1 at 7.8 eV, 7.6 at 9.6 eV and 6.7 at 11.0 eV.", "The onsets share the error of HSE06's gap. In our tests on crystals other than halides to which it gave 4 to 6 eV, HSE06 missed 14 measured band gaps by 0.4 eV on average, nearly always too narrow, and 28 edges of absorption by as much, either way."]}, "run_times": {"this_property": ["HSE06 single point with band energies (5 atoms, 5×5×5 k-mesh, bands at 1 k-point): 7 s on 16 vCPUs (Intel Xeon).", "r²SCAN single point with independent-particle optics, 2 runs (5 atoms, 256 k-points): 3 s (1 k-point for the optics, 20 empty bands) and 20 s (27 empty bands) on 4 vCPUs (Intel Xeon).", "Together these used 3.4 vCPU-minutes."]}}